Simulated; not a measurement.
{"formula": "CuGeO3", "space_group": "P2_1/c", "property": "Bader charges", "method": {"name": "r²SCAN, with Bader's analysis of the density", "program": "our DFT code", "known_error": "In our tests on over 100 crystals, our DFT code's and VASP's mean charges of an element differed by 0.01 e in the median, and by about 0.3 e at most, in perchlorates, where our DFT code's match a calculation with all the electrons."}, "notes": ["A Bader charge is not an oxidation state: in a salt it's usually smaller, and in an alloy it also counts how the atoms share the space.", "Our own script averages the atoms' charges, and gives any maximum of the density on a bond between two like atoms of a non-metal or metalloid to those atoms.", "The remaining notes are on the crystal's structure and ground state.", "A real form can lie above another if it is made at high pressure or temperature. DFT can also misrank two forms, as r²SCAN puts rutile above anatase, and hcp Co above bcc.", "r²SCAN can choose the wrong magnetic order, or give one to a crystal that really has none."], "caution": "The crystal's structure or ground state is in some doubt; see the notes after the results.", "structure": {"cell": {"a": 4.854, "b": 6.745, "c": 6.254, "beta": 93.64}, "sites": [["Cu", "2a", 0, 0, 0], ["Cu", "2c", 0, 0, 0.5], ["Ge", "4e", 0.4966, 0.2026, 0.2534], ["O", "4e", 0.1517, 0.1133, 0.2541], ["O", "4e", 0.3286, 0.697, 0.5004], ["O", "4e", 0.3421, 0.0449, 0.6837]], "relaxed_in": "r²SCAN", "starting_structure": "a calculated one from the Materials Project"}, "values": {"mean_charges_e": {"Cu": 1.23, "Ge": 2.5, "O": -1.25}, "mean_basin_volumes_Å3": {"Cu": 9.9, "Ge": 6.9, "O": 11.4}}, "ground_state": {"method": "r²SCAN", "program": "our DFT code", "energy_above_hull_meV_per_atom": 80, "magnetic_order": "antiferromagnetic", "kind_of_order_is_decided_in_this_method": false}, "notes_on_the_results": {"notes": ["The remaining notes are on the crystal's structure and ground state.", "Another structure of this formula, a measured one (COD 1539510) in space group Pmma, lies 44 meV per atom below the crystal.", "The magnetic order is undecided, since the lowest states are too close to rank with confidence.", "Without a U, the gap in r²SCAN of a compound with moments on an open d shell can be several times too narrow."]}, "run_times": {"this_property": ["Our DFT code, r²SCAN single point with Bader charges (40 atoms, 96 k-points, spin-polarised): 49 s on 16 vCPUs (AMD EPYC)."]}}